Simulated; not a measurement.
{"formula": "Cu2HgSiSe4", "space_group": "Pmn2_1", "property": "self-trapping of a carrier as a small polaron", "of": {"carrier": "hole"}, "method": {"name": "r²SCAN supercell at one k-point, searched from several distortions in PBEsol, with the carrier's self-interaction avoided by taking its energy from an orbital of the distorted, neutral cell and its forces from a run with a twentieth of it", "program": "VASP 6.6.1, with our DFT code for the permittivities", "known_error": "In 34 cases in oxides and halides, of which only three were free holes, it agreed with measurement on whether a carrier traps itself."}, "notes": ["A starting distortion around a single atom was calculated for Cu and Se, and for no other element.", "Only a few of the crystal's bonds and sites were distorted, so a trap elsewhere isn't ruled out.", "The values leave out spin–orbit coupling.", "The remaining notes are on the crystal's structure and ground state.", "The ground state's two gaps alone don't show whether spin–orbit coupling has inverted the bands.", "r²SCAN puts Cu's and Ag's filled d levels too high, so such a compound's gap is typically 0.6 to 1.1 eV too narrow, and can close."], "values": {"trapping_energy_eV": 0.0}, "structure": {"cell": {"a": 8.035, "b": 6.81, "c": 6.589}, "sites": [["Cu", "4b", 0.2517, 0.1738, 0], ["Hg", "2a", 0, 0.6493, 0.002], ["Si", "2a", 0, 0.3214, 0.4939], ["Se", "2a", 0, 0.2886, 0.8426], ["Se", "2a", 0, 0.6492, 0.4066], ["Se", "4b", 0.2268, 0.1574, 0.3642]], "relaxed_in": "r²SCAN", "starting_structure": "a calculated one from the Materials Project"}, "ground_state": {"method": "r²SCAN", "program": "our DFT code", "energy_above_hull_meV_per_atom": 0, "magnetic_order": "none"}, "notes_on_the_results": {"notes": ["The supercell has 48 atoms, and its images lie 9.5 Å apart. In that cell, at one mean-value k-point, away from Γ, VASP relaxed seven starting distortions with PBEsol, in which none bound the hole, and then the likeliest of them with r²SCAN. In r²SCAN, at that k-point, the undistorted cell's highest filled orbital is 63% on Cu and 34% on Se, counting only what lies within spheres about the atoms.", "No self-trapped hole was found. From the likeliest starting structure it spread too far to count as localised in both functionals, even when the forces that it exerts on the atoms were artificially increased. So the trapping energy is given as 0. A large polaron, wider than the cell, isn't ruled out."]}, "run_times": {"this_property": ["Our DFT code, r²SCAN DFPT permittivity and Born charges with their ground state (16 atoms, 36 k-points): 6.0 min on 16 vCPUs (AMD EPYC).", "Our DFT code, r²SCAN DFPT Γ-point phonons with their ground state (16 atoms, 36 k-points): 62 min on 16 vCPUs (AMD EPYC)."]}}